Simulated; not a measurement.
{"formula": "CaMg2Ag3", "space_group": "P4/mmm", "property": "relaxed structure and formation energy", "method": {"name": "r²SCAN", "program": "dft", "known_error": "On alloys and other crystals with few anions or none in our tests, it missed measured formation enthalpies by 0.05 eV per atom and volumes by 1.5% on average. Its competing phases and elements may have used any of our builds. Put on one zero, their energies agreed within 0.13 meV per atom in nine of ten, but about one magnetic run in fifty ended in another state."}, "notes": ["A learned potential took the relaxation's first steps, and DFT finished it. No distortion of lower symmetry was looked for, except any that an order of spins or orbitals brings, so the crystal may be unstable against one.", "The hull is built from a list of measured and predicted phases of these elements, in the same method. Most of those were relaxed by a learned potential and then loosely by DFT, which in a few left the potential's cell as it was.", "In our tests the cohesive energies of 22 transition metals missed by 0.4 eV per atom on average, and a compound carries its elements' errors in proportion.", "The states at the Fermi level are averaged over about 0.1 eV.", "A label such as Ag1 counts that element's sites, in the structure's order.", "The formation energy is relative to fcc Ca, hcp Mg and fcc Ag.", "Our list of phases has no other structure of this formula, so none was compared."], "structure": {"cell": {"a": 3.44, "c": 10.309}, "sites": [["Ca", "1a", 0, 0, 0], ["Mg", "2g", 0, 0, 0.3449], ["Ag", "1d", 0.5, 0.5, 0.5], ["Ag", "2h", 0.5, 0.5, 0.2017]], "relaxed_in": "r²SCAN", "before_relaxation": {"source": "a calculated one from the Alexandria database", "space_group": "P4/mmm", "cell": {"a": 3.493, "c": 10.261}, "sites": [["Ca", "1a", 0, 0, 0], ["Mg", "2g", 0, 0, 0.3447], ["Ag", "1d", 0.5, 0.5, 0.5], ["Ag", "2h", 0.5, 0.5, 0.201]]}}, "values": {"formation_energy_eV_per_atom": -0.21, "energy_above_hull_meV_per_atom": 33, "cohesive_energy_eV_per_atom": 2.56, "band_gap_eV": 0.0, "states_at_fermi_level_per_eV_per_atom": 0.38, "unenhanced_sommerfeld_coefficient_mJ_per_K2_per_mol_of_atoms": 0.9, "density_g_per_cm3": 5.61, "volume_Å3_per_atom": 20.33, "magnetic_order": "none", "dimensions_of_bonding": 3, "is_polar": false, "nearest_neighbours_Å": {"Mg–Ag": 2.85, "Ca–Ag": 3.2}, "neighbours": {"Ca": "8 Ag at 3.20 Å, 4 Ca at 3.44 Å and 2 Mg at 3.56 Å", "Mg": "8 Ag (4 at 2.85 and 4 at 2.91 Å), 5 Mg (1 at 3.20 and 4 at 3.44 Å) and 1 Ca at 3.56 Å", "Ag1": "8 Mg at 2.91 Å and 6 Ag (2 at 3.08 and 4 at 3.44 Å)", "Ag2": "4 Mg at 2.85 Å, 5 Ag (1 at 3.08 and 4 at 3.44 Å) and 4 Ca at 3.20 Å"}, "lowest_mixture_of_other_formulas": [{"formula": "MgAg", "space_group": "Pm-3m", "share_of_atoms": 0.667, "formation_energy_eV_per_atom": -0.211, "structure_is_from": "the Materials Project"}, {"formula": "CaAg", "space_group": "Pnma", "share_of_atoms": 0.333, "formation_energy_eV_per_atom": -0.308, "structure_is_by_analogy": true}], "energy_above_that_mixture_meV_per_atom": 33}, "notes_on_the_results": {"notes": ["The CaAg in the mixture lies 2 meV per atom below a measured form, which is in space group Cmcm (COD 1509163).", "The relaxed crystal is itself among the listed phases, one from Alexandria.", "No lower state came from starting with parallel spins."]}, "run_times": {"relaxation_and_ground_state": ["The learned potential PET-MAD, first guess at the structure, which DFT may not use (6 atoms): 14 s on 4 vCPUs (AMD EPYC).", "r²SCAN single point, 5 runs (6 atoms): from 7 s (256 k-points, light settings) to 13 s (256 k-points, spin-polarised, light settings) on 4 vCPUs (AMD EPYC), summing to 50 s.", "r²SCAN relaxation (6 atoms, 324 k-points, 7 steps): 22 s on 4 vCPUs (AMD EPYC).", "r²SCAN single point with band energies (6 atoms, 384 k-points, bands at 196 k-points): 13 s on 4 vCPUs (AMD EPYC).", "Together these used 6.6 vCPU-minutes."]}}